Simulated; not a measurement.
{"series": "Exchange of hydroxide, oxide or water for L, with a charge of 0, to give Ru(IV) with 1 × L, at a net charge of 0", "what_changes": "the ligand L", "about": "These values are gathered from the members' own records, and the series may have further members that aren't given here. A pair of members is compared in the methods that have both. The methods disagree on it if two put it in opposite orders, each by more than any stated margin, and it's otherwise too close to tell if one is within that margin. Signs are counted likewise. A percentage is null where the mean size is within the margin. Agreement between methods doesn't show that they're right.", "quantities": [{"quantity": "log₁₀ K of exchange, with 12 outer waters", "methods_and_checks": ["Single points in def2-TZVPD and SMD water, with any CCSD(T) in a local approximation (DLPNO) and near its basis limit, on B3LYP-D4's structures and vibrations of the lowest forms that a learned potential proposed, at 25 °C. Any CCSD(T) has ωB97M-V's outer waters. All methods share their arrangements, which scatter by about 6 kJ/mol a solute, so small differences between members may be chance. We found too few measured constants of this sort to check it. As a rough guide, this is the check of our binding constants. Against 553 binding constants that were measured, or follow from measured constants, ωB97M-V's values with 12 outer waters were 2.5 powers of ten off on average (50% of their mean size), with a mean error of +1.8."], "members": [{"member": "1-hydroxyethane-1,1-diphosphonate, as C₂H₈O₇P₂", "note": "[Ru(OH)₄(H₂O)₂] + C₂H₈O₇P₂ ⇌ [Ru(C₂H₅O₇P₂)(OH)(H₂O)₂] + 3 H₂O.", "ωB97M-V": 9.5, "PBE0-D3(BJ)": 11.4, "r²SCAN-D4": 8.0}, {"member": "L-tartrate, as C₄H₆O₆", "note": "[Ru(OH)₄(H₂O)₂] + C₄H₆O₆ ⇌ [Ru(C₄H₃O₆)(OH)(H₂O)₂] + 3 H₂O.", "ωB97M-V": 6.7, "PBE0-D3(BJ)": 9.0, "r²SCAN-D4": 7.5}, {"member": "acetate, as C₂H₄O₂", "note": "[Ru(OH)₄(H₂O)₂] + C₂H₄O₂ ⇌ [Ru(C₂H₃O₂)(OH)₃(H₂O)₂] + H₂O.", "ωB97M-V": 2.5, "PBE0-D3(BJ)": 2.1, "r²SCAN-D4": 2.3}, {"member": "acetylacetonate, as C₅H₈O₂", "note": "[Ru(OH)₄(H₂O)₂] + C₅H₈O₂ ⇌ [Ru(C₅H₇O₂)(OH)₃(H₂O)] + 2 H₂O.", "ωB97M-V": 6.3, "PBE0-D3(BJ)": 7.8, "r²SCAN-D4": 9.5}, {"member": "ammonia, as NH₃", "note": "[Ru(OH)₄(H₂O)₂] + NH₃ ⇌ [Ru(NH₃)(OH)₄(H₂O)] + H₂O.", "ωB97M-V": 6.7, "PBE0-D3(BJ)": 6.5, "r²SCAN-D4": 5.9}, {"member": "citrate, as C₆H₈O₇", "note": "[Ru(OH)₄(H₂O)₂] + C₆H₈O₇ ⇌ [Ru(C₆H₅O₇)(OH)(H₂O)₂] + 3 H₂O.", "ωB97M-V": 7.4, "PBE0-D3(BJ)": 9.9, "r²SCAN-D4": 8.0}, {"member": "fluoride, as HF", "note": "[Ru(OH)₄(H₂O)₂] + HF ⇌ [RuF(OH)₃(H₂O)₂] + H₂O.", "ωB97M-V": 2.5, "PBE0-D3(BJ)": 1.3, "r²SCAN-D4": 0.7}, {"member": "glycinate, as C₂H₅NO₂", "note": "[Ru(OH)₄(H₂O)₂] + C₂H₅NO₂ ⇌ [Ru(C₂H₄NO₂)(OH)₃(H₂O)] + 2 H₂O.", "ωB97M-V": 4.6, "PBE0-D3(BJ)": 4.4, "r²SCAN-D4": 3.2}, {"member": "malonate, as C₃H₄O₄", "note": "[Ru(OH)₄(H₂O)₂] + C₃H₄O₄ ⇌ [RuO(C₃H₂O₄)(H₂O)₃] + 2 H₂O.", "ωB97M-V": 7.0, "PBE0-D3(BJ)": 6.6, "r²SCAN-D4": 4.7}, {"member": "oxalate, as C₂H₂O₄", "note": "[Ru(OH)₄(H₂O)₂] + C₂H₂O₄ ⇌ [RuO(C₂O₄)(H₂O)₃] + 2 H₂O.", "ωB97M-V": 8.3, "PBE0-D3(BJ)": 9.0, "r²SCAN-D4": 6.0}, {"member": "peroxide, as H₂O₂", "note": "[Ru(OH)₄(H₂O)₂] + H₂O₂ ⇌ [Ru(HO₂)(OH)₃(H₂O)₂] + H₂O.", "ωB97M-V": 1.4, "PBE0-D3(BJ)": 2.6, "r²SCAN-D4": 3.4}, {"member": "phosphate, as H₃PO₄", "note": "[Ru(OH)₄(H₂O)₂] + H₃PO₄ ⇌ [Ru(H₂PO₄)(OH)₃(H₂O)₂] + H₂O.", "ωB97M-V": 0.6, "PBE0-D3(BJ)": -0.8, "r²SCAN-D4": -1.4}], "agreement": {"margin": 0.5, "all methods": {"on_each_member's_sign": {"agree": 11, "disagree": 1}, "on_each_pair's_order": {"agree": 46, "disagree": 9, "too_close_to_tell": 11}}, "PBE0-D3(BJ) against ωB97M-V": {"on_each_member's_sign": {"agree": 11, "disagree": 1}, "on_each_pair's_order": {"agree": 54, "disagree": 3, "too_close_to_tell": 9}, "mean_difference": 0.525, "mean_absolute_difference_as_percent_of_the_mean_size": 21.9, "mean_absolute_difference_in_changes_between_members_as_percent_of_their_mean_size": 47.0}, "r²SCAN-D4 against ωB97M-V": {"on_each_member's_sign": {"agree": 11, "disagree": 1}, "on_each_pair's_order": {"agree": 46, "disagree": 8, "too_close_to_tell": 12}, "mean_difference": -0.475, "mean_absolute_difference_as_percent_of_the_mean_size": 29.8, "mean_absolute_difference_in_changes_between_members_as_percent_of_their_mean_size": 60.5}}}, {"quantity": "log₁₀ K of exchange, with no outer waters", "methods_and_checks": ["Single points in def2-TZVPD and SMD water, with any CCSD(T) in a local approximation (DLPNO) and near its basis limit, on B3LYP-D4's structures and vibrations of the lowest forms that a learned potential proposed, at 25 °C. Each species' form was chosen by ωB97M-V, allowing for outer waters, and so needn't be its lowest without them, or in another method. We found too few measured constants of this sort to check it. As a rough guide, this is the check of our binding constants. Against 553 binding constants that were measured, or follow from measured constants, ωB97M-V's values with no outer waters were 9.3 powers of ten off on average (185% of their mean size), with a mean error of +9.3."], "members": [{"member": "1-hydroxyethane-1,1-diphosphonate, as C₂H₈O₇P₂", "note": "[Ru(OH)₄(H₂O)₂] + C₂H₈O₇P₂ ⇌ [Ru(C₂H₅O₇P₂)(OH)(H₂O)₂] + 3 H₂O.", "ωB97M-V": 17.6, "PBE0-D3(BJ)": 18.6, "r²SCAN-D4": 17.5, "LC-ωPBE-D3(BJ)": 19.2}, {"member": "L-tartrate, as C₄H₆O₆", "note": "[Ru(OH)₄(H₂O)₂] + C₄H₆O₆ ⇌ [Ru(C₄H₃O₆)(OH)(H₂O)₂] + 3 H₂O.", "ωB97M-V": 13.0, "PBE0-D3(BJ)": 13.9, "r²SCAN-D4": 13.8, "LC-ωPBE-D3(BJ)": 14.3}, {"member": "acetate, as C₂H₄O₂", "note": "[Ru(OH)₄(H₂O)₂] + C₂H₄O₂ ⇌ [Ru(C₂H₃O₂)(OH)₃(H₂O)₂] + H₂O.", "ωB97M-V": 4.5, "PBE0-D3(BJ)": 5.1, "r²SCAN-D4": 5.3, "LC-ωPBE-D3(BJ)": 4.8}, {"member": "acetylacetonate, as C₅H₈O₂", "note": "[Ru(OH)₄(H₂O)₂] + C₅H₈O₂ ⇌ [Ru(C₅H₇O₂)(OH)₃(H₂O)] + 2 H₂O.", "ωB97M-V": 8.0, "PBE0-D3(BJ)": 10.3, "r²SCAN-D4": 11.5, "LC-ωPBE-D3(BJ)": 7.2}, {"member": "ammonia, as NH₃", "note": "[Ru(OH)₄(H₂O)₂] + NH₃ ⇌ [Ru(NH₃)(OH)₄(H₂O)] + H₂O.", "ωB97M-V": 8.1, "PBE0-D3(BJ)": 8.8, "r²SCAN-D4": 8.1, "LC-ωPBE-D3(BJ)": 9.1}, {"member": "citrate, as C₆H₈O₇", "note": "[Ru(OH)₄(H₂O)₂] + C₆H₈O₇ ⇌ [Ru(C₆H₅O₇)(OH)(H₂O)₂] + 3 H₂O.", "ωB97M-V": 15.3, "PBE0-D3(BJ)": 16.7, "r²SCAN-D4": 16.5, "LC-ωPBE-D3(BJ)": 16.9}, {"member": "fluoride, as HF", "note": "[Ru(OH)₄(H₂O)₂] + HF ⇌ [RuF(OH)₃(H₂O)₂] + H₂O.", "ωB97M-V": 7.7, "PBE0-D3(BJ)": 7.4, "r²SCAN-D4": 7.9, "LC-ωPBE-D3(BJ)": 8.3}, {"member": "glycinate, as C₂H₅NO₂", "note": "[Ru(OH)₄(H₂O)₂] + C₂H₅NO₂ ⇌ [Ru(C₂H₄NO₂)(OH)₃(H₂O)] + 2 H₂O.", "ωB97M-V": 12.0, "PBE0-D3(BJ)": 12.5, "r²SCAN-D4": 11.3, "LC-ωPBE-D3(BJ)": 12.8}, {"member": "malonate, as C₃H₄O₄", "note": "[Ru(OH)₄(H₂O)₂] + C₃H₄O₄ ⇌ [RuO(C₃H₂O₄)(H₂O)₃] + 2 H₂O.", "ωB97M-V": 10.7, "PBE0-D3(BJ)": 10.4, "r²SCAN-D4": 9.3, "LC-ωPBE-D3(BJ)": 10.8}, {"member": "oxalate, as C₂H₂O₄", "note": "[Ru(OH)₄(H₂O)₂] + C₂H₂O₄ ⇌ [RuO(C₂O₄)(H₂O)₃] + 2 H₂O.", "ωB97M-V": 15.1, "PBE0-D3(BJ)": 14.6, "r²SCAN-D4": 13.2, "LC-ωPBE-D3(BJ)": 15.2}, {"member": "peroxide, as H₂O₂", "note": "[Ru(OH)₄(H₂O)₂] + H₂O₂ ⇌ [Ru(HO₂)(OH)₃(H₂O)₂] + H₂O.", "ωB97M-V": 4.3, "PBE0-D3(BJ)": 5.0, "r²SCAN-D4": 6.9, "LC-ωPBE-D3(BJ)": 4.0}, {"member": "phosphate, as H₃PO₄", "note": "[Ru(OH)₄(H₂O)₂] + H₃PO₄ ⇌ [Ru(H₂PO₄)(OH)₃(H₂O)₂] + H₂O.", "ωB97M-V": 8.7, "PBE0-D3(BJ)": 9.4, "r²SCAN-D4": 9.3, "LC-ωPBE-D3(BJ)": 9.3}], "agreement": {"margin": 0.5, "all methods": {"on_each_member's_sign": {"agree": 12, "disagree": 0}, "on_each_pair's_order": {"agree": 55, "disagree": 6, "too_close_to_tell": 5}}, "PBE0-D3(BJ) against ωB97M-V": {"on_each_member's_sign": {"agree": 12, "disagree": 0}, "on_each_pair's_order": {"agree": 59, "disagree": 1, "too_close_to_tell": 6}, "mean_difference": 0.642, "mean_absolute_difference_as_percent_of_the_mean_size": 7.9, "mean_absolute_difference_in_changes_between_members_as_percent_of_their_mean_size": 17.2}, "r²SCAN-D4 against ωB97M-V": {"on_each_member's_sign": {"agree": 12, "disagree": 0}, "on_each_pair's_order": {"agree": 56, "disagree": 3, "too_close_to_tell": 7}, "mean_difference": 0.467, "mean_absolute_difference_as_percent_of_the_mean_size": 11.0, "mean_absolute_difference_in_changes_between_members_as_percent_of_their_mean_size": 34.7}, "LC-ωPBE-D3(BJ) against ωB97M-V": {"on_each_member's_sign": {"agree": 12, "disagree": 0}, "on_each_pair's_order": {"agree": 60, "disagree": 0, "too_close_to_tell": 6}, "mean_difference": 0.575, "mean_absolute_difference_as_percent_of_the_mean_size": 7.3, "mean_absolute_difference_in_changes_between_members_as_percent_of_their_mean_size": 17.3}}}, {"quantity": "the product's shortest bond from the centre to that ligand, in Å", "methods_and_checks": ["B3LYP-D4 in C-PCM water, with no outer waters. Each species' form was chosen by ωB97M-V, allowing for outer waters, and so needn't be its lowest without them, or in another method."], "members": [{"member": "1-hydroxyethane-1,1-diphosphonate, as C₂H₈O₇P₂", "note": "In [Ru(C₂H₅O₇P₂)(OH)(H₂O)₂].", "B3LYP-D4": 1.92}, {"member": "L-tartrate, as C₄H₆O₆", "note": "In [Ru(C₄H₃O₆)(OH)(H₂O)₂].", "B3LYP-D4": 1.901}, {"member": "acetate, as C₂H₄O₂", "note": "In [Ru(C₂H₃O₂)(OH)₃(H₂O)₂].", "B3LYP-D4": 2.073}, {"member": "acetylacetonate, as C₅H₈O₂", "note": "In [Ru(C₅H₇O₂)(OH)₃(H₂O)].", "B3LYP-D4": 1.991}, {"member": "ammonia, as NH₃", "note": "In [Ru(NH₃)(OH)₄(H₂O)].", "B3LYP-D4": 2.139}, {"member": "citrate, as C₆H₈O₇", "note": "In [Ru(C₆H₅O₇)(OH)(H₂O)₂].", "B3LYP-D4": 1.894}, {"member": "fluoride, as HF", "note": "In [RuF(OH)₃(H₂O)₂].", "B3LYP-D4": 1.954}, {"member": "glycinate, as C₂H₅NO₂", "note": "In [Ru(C₂H₄NO₂)(OH)₃(H₂O)].", "B3LYP-D4": 2.054}, {"member": "malonate, as C₃H₄O₄", "note": "In [RuO(C₃H₂O₄)(H₂O)₃].", "B3LYP-D4": 2.005}, {"member": "oxalate, as C₂H₂O₄", "note": "In [RuO(C₂O₄)(H₂O)₃].", "B3LYP-D4": 2.018}, {"member": "peroxide, as H₂O₂", "note": "In [Ru(HO₂)(OH)₃(H₂O)₂].", "B3LYP-D4": 1.92}, {"member": "phosphate, as H₃PO₄", "note": "In [Ru(H₂PO₄)(OH)₃(H₂O)₂].", "B3LYP-D4": 2.041}]}]}